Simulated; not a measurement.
{"formula": "C24H24CoN6O4", "space_group": "P-1", "property": "electric field gradients and quadrupole couplings", "method": {"name": "r²SCAN+rVV10", "program": "dft", "known_error": "In our tests on 74 crystals, none a known magnet or with a U, 83 quadrupole couplings lay typically 10% from the measured ones, but small ones can be far off, and in four salts with nearly degenerate d orbitals Fe's Mössbauer splittings were mostly 1.6 to 3 times too large."}, "notes": ["The gradients are for atoms at rest. Vzz is the tensor's principal value of largest size. A coupling is the size of eQVzz/h, for the isotope's tabulated quadrupole moment Q (Stone, IAEA, INDC(NDS)-0833, 2021). A site's number counts its element's sites in the structure's order.", "The gradients are those of the magnetic state, whose order, uneven filling of the orbitals or slight distortion can give a site a gradient or an asymmetry that the structure's symmetry forbids. Where it makes a site's atoms differ, the largest is given. An NQR line leaves out the hyperfine field of that order, which would split it.", "Our tests had no ²H, and no ¹⁴N in a molecule. Where water or a CH₃, NH₃ or NH₄ group turns, a measured coupling is an average, and can be far smaller.", "The remaining notes are on the crystal's structure and ground state.", "Without a U, the gap in r²SCAN+rVV10 of a compound with moments on an open d shell can be several times too narrow.", "r²SCAN+rVV10 can choose the wrong magnetic order, or give one to a crystal that really has none."], "caution": "Some of these results are doubtful; see the notes after them.", "structure": {"cell": {"a": 5.002, "b": 9.196, "c": 11.423, "alpha": 92.64, "beta": 87.97, "gamma": 77.3}, "sites": [["N", "2i", 0.1003, 0.9205, 0.166], ["N", "2i", 0.1034, 0.8025, 0.3269], ["N", "2i", 0.3098, 0.8759, 0.3356], ["H", "2i", 0.0202, 0.5708, 0.6707], ["H", "2i", 0.0728, 0.2121, 0.508], ["H", "2i", 0.1182, 0.345, 0.6151], ["H", "2i", 0.1914, 0.2143, 0.8004], ["H", "2i", 0.132, 0.407, 0.9034], ["H", "2i", 0.2772, 0.31, 0.2651], ["H", "2i", 0.1958, 0.6623, 0.87], ["H", "2i", 0.3006, 0.7971, 0.7092], ["H", "2i", 0.1983, 0.4985, 0.2327], ["H", "2i", 0.1769, 0.8718, 0.5769], ["H", "2i", 0.4406, 0.0136, 0.2111], ["H", "2i", 0.4794, 0.1453, 0.3936], ["Co", "1a", 0, 0, 0], ["C", "2i", 0.0197, 0.1698, 0.7741], ["C", "2i", 0.0325, 0.7121, 0.4204], ["C", "2i", 0.1949, 0.4221, 0.303], ["C", "2i", 0.2787, 0.6036, 0.4615], ["C", "2i", 0.2964, 0.4472, 0.9437], ["C", "2i", 0.2997, 0.9457, 0.2367], ["C", "2i", 0.3295, 0.5902, 0.926], ["C", "2i", 0.3545, 0.4607, 0.4048], ["C", "2i", 0.3493, 0.7993, 0.6152], ["C", "2i", 0.4264, 0.2029, 0.0408], ["C", "2i", 0.4232, 0.6448, 0.5562], ["C", "2i", 0.4663, 0.3557, 0.0176], ["O", "2i", 0.1927, 0.1777, 0.0241], ["O", "2i", 0.3739, 0.8883, 0.9199]], "relaxed_in": "r²SCAN+rVV10", "starting_structure": "a measured one from the Crystallography Open Database"}, "values": {"sites": {"N1": {"Vzz_1e21_V_per_m2": -5.92, "asymmetry": 0.24, "isotope": "14N", "quadrupole_coupling_size_MHz": 2.92, "highest_NQR_line_MHz": 2.37}, "N2": {"Vzz_1e21_V_per_m2": -5.76, "asymmetry": 0.62, "isotope": "14N", "quadrupole_coupling_size_MHz": 2.85, "highest_NQR_line_MHz": 2.58}, "N3": {"Vzz_1e21_V_per_m2": -9.04, "asymmetry": 0.78, "isotope": "14N", "quadrupole_coupling_size_MHz": 4.47, "highest_NQR_line_MHz": 4.22}, "H1": {"Vzz_1e21_V_per_m2": 2.74, "asymmetry": 0.02, "isotope": "2H", "quadrupole_coupling_size_MHz": 0.189, "highest_NQR_line_MHz": 0.143}, "H2": {"Vzz_1e21_V_per_m2": 2.73, "asymmetry": 0.05, "isotope": "2H", "quadrupole_coupling_size_MHz": 0.189, "highest_NQR_line_MHz": 0.144}, "H3": {"Vzz_1e21_V_per_m2": 2.71, "asymmetry": 0.07, "isotope": "2H", "quadrupole_coupling_size_MHz": 0.187, "highest_NQR_line_MHz": 0.144}, "H4": {"Vzz_1e21_V_per_m2": 2.92, "asymmetry": 0.07, "isotope": "2H", "quadrupole_coupling_size_MHz": 0.202, "highest_NQR_line_MHz": 0.155}, "H5": {"Vzz_1e21_V_per_m2": 2.94, "asymmetry": 0.05, "isotope": "2H", "quadrupole_coupling_size_MHz": 0.203, "highest_NQR_line_MHz": 0.155}, "H6": {"Vzz_1e21_V_per_m2": 2.85, "asymmetry": 0.04, "isotope": "2H", "quadrupole_coupling_size_MHz": 0.197, "highest_NQR_line_MHz": 0.15}, "H7": {"Vzz_1e21_V_per_m2": 2.9, "asymmetry": 0.06, "isotope": "2H", "quadrupole_coupling_size_MHz": 0.201, "highest_NQR_line_MHz": 0.153}, "H8": {"Vzz_1e21_V_per_m2": 2.71, "asymmetry": 0.02, "isotope": "2H", "quadrupole_coupling_size_MHz": 0.187, "highest_NQR_line_MHz": 0.141}, "H9": {"Vzz_1e21_V_per_m2": 2.79, "asymmetry": 0.03, "isotope": "2H", "quadrupole_coupling_size_MHz": 0.193, "highest_NQR_line_MHz": 0.146}, "H10": {"Vzz_1e21_V_per_m2": 2.89, "asymmetry": 0.06, "isotope": "2H", "quadrupole_coupling_size_MHz": 0.199, "highest_NQR_line_MHz": 0.152}, "H11": {"Vzz_1e21_V_per_m2": 2.68, "asymmetry": 0.07, "isotope": "2H", "quadrupole_coupling_size_MHz": 0.185, "highest_NQR_line_MHz": 0.142}, "H12": {"Vzz_1e21_V_per_m2": 2.79, "asymmetry": 0.03, "isotope": "2H", "quadrupole_coupling_size_MHz": 0.193, "highest_NQR_line_MHz": 0.146}, "Co": {"Vzz_1e21_V_per_m2": -15.6, "asymmetry": 0.58, "Vzz_axis": "at 77° to its shortest bond (to O)", "isotope": "59Co", "quadrupole_coupling_size_MHz": 158, "highest_NQR_line_MHz": 32.7}, "C1": {"Vzz_1e21_V_per_m2": -2.19, "asymmetry": 0.25}, "C2": {"Vzz_1e21_V_per_m2": 3.72, "asymmetry": 0.28}, "C3": {"Vzz_1e21_V_per_m2": 0.74, "asymmetry": 0.62}, "C4": {"Vzz_1e21_V_per_m2": 1.77, "asymmetry": 0.95}, "C5": {"Vzz_1e21_V_per_m2": 3.08, "asymmetry": 0.13}, "C6": {"Vzz_1e21_V_per_m2": -2.55, "asymmetry": 0.5}, "C7": {"Vzz_1e21_V_per_m2": 3.31, "asymmetry": 0.08}, "C8": {"Vzz_1e21_V_per_m2": 2.45, "asymmetry": 0.35}, "C9": {"Vzz_1e21_V_per_m2": 0.82, "asymmetry": 0.56}, "C10": {"Vzz_1e21_V_per_m2": 3.5, "asymmetry": 0.38}, "C11": {"Vzz_1e21_V_per_m2": 2.51, "asymmetry": 0.32}, "C12": {"Vzz_1e21_V_per_m2": 2.71, "asymmetry": 0.35}, "O1": {"Vzz_1e21_V_per_m2": -13.0, "asymmetry": 0.61, "isotope": "17O", "quadrupole_coupling_size_MHz": 8.03, "highest_NQR_line_MHz": 2.26}, "O2": {"Vzz_1e21_V_per_m2": -13.9, "asymmetry": 0.56, "isotope": "17O", "quadrupole_coupling_size_MHz": 8.61, "highest_NQR_line_MHz": 2.45}}}, "ground_state": {"method": "r²SCAN+rVV10", "program": "dft", "energy_above_hull_meV_per_atom": 187, "magnetic_order": "ferromagnetic", "kind_of_order_is_decided_in_this_method": false}, "notes_on_the_results": {"notes": ["By Löwdin's projections, Co's d orbitals hold 7.23 electrons, and dxy + dx²−y² − (dxz + dyz)/2 − dz² is −0.47, with z along the axis of Vzz. These counts move charge from anions to cations, so they compare only between sites with like neighbours, and to about 0.03 electron. A positive imbalance makes Vzz more positive, but uneven p orbitals, which aren't counted, often outweigh it.", "Where the asymmetry is near 1, Vzz's sign and axis say little.", "The remaining notes are on the crystal's structure and ground state.", "Its volume ends 5% smaller than in the measured structure from which it began.", "The magnetic order is undecided, since the lowest states are too close to rank with confidence."]}, "run_times": {"this_property": ["r²SCAN+rVV10 single point with electric field gradients (59 atoms, 96 k-points, spin-polarised): 2.4 min on 16 vCPUs (AMD EPYC).", "r²SCAN+rVV10 single point (59 atoms, 96 k-points, spin-polarised): 3.5 min on 16 vCPUs (AMD EPYC).", "Together these used 94 vCPU-minutes."]}}